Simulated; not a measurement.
{"property": "capture of carriers at a defect's level", "host": "diamond", "formula": "C", "space_group": "Fd-3m", "defect": "Al on a site of C next to Sn on a site of C", "symbol": "Al_C–Sn_C", "level": "(0/-1)", "series": ["Capture at the levels of Al_C–Sn_C in diamond", "Capture at the (0/-1) level of Al_C in diamond, alone and with a neighbouring defect", "Capture at the (0/-1) level of Sn_C in diamond, alone and with a neighbouring defect"], "method": "Every value is calculated by DFT, and not measured, in our plane-wave PAW DFT code. Each is under its method's name: the screened hybrid HSE06; DD-r²SCAN, which is r²SCAN with a share of 1/ε∞ = 0.173 of unscreened exact exchange; the middle-range hybrid HISS; or plain r²SCAN, whose gap is too narrow. The cell has 216 sites, on r²SCAN's lattice, with a shifted 2×2×2 k-mesh and smooth cutoffs centred on 390 eV (HSE06, DD-r²SCAN, HISS and r²SCAN). Each charge's start came from a search of many sites, shapes and spins in r²SCAN and HSE06, on an earlier build. HSE06 relaxed those starts. To find two states that a downhill path joins, one charge's structure is then given the other charge and relaxed. Each method relaxed both states at those spins, and followed each along the line through the minima, with closed shells kept unpolarised. Lower electronic states were searched for at both minima's structures, and not at the other points. The points take a looser SCF tolerance than the default, which moved a test's energy by under 0.2 meV. Where the carrier leaves its orbital on the defect, the difference of the two curves is extended as a straight line. Levels have Kumagai and Oba's correction (Phys. Rev. B 89, 195205), and count from that method's own band edges. Cross-sections follow Alkauskas, Yan and Van de Walle (Phys. Rev. B 90, 075202), on each method's anharmonic curves. All take HSE06's electron–phonon coupling with the bands within 26 meV of the edge, uncorrected for the cell's charge, and a point charge's Sommerfeld factor at HSE06's harmonic mean mass. That analysis is by our own code. There is no spin–orbit coupling, dispersion term, vibrational entropy or narrowing of the gap by vibrations.", "lab_check": {"result": "This kind missed most of the marks that were set before it was compared with measurements. Only its levels passed. The figures are HSE06's, mostly for Si, Ge and GaN, and no gate oxide or silicon nitride was checked.", "levels": "Passed in HSE06 and DD-r²SCAN, and missed in the other two. 55 of 57 were found, and missed by 0.13 eV on average (10% of the gap), and by up to 0.67. DD-r²SCAN's missed by 0.13, HISS's by 0.18 and r²SCAN's by 0.28. Differences within a host missed by 0.14 eV, which is 90% of their mean size, though those over 0.2 eV had the right sign in 93% of pairs. The only three in oxides (Ga₂O₃ and ZnO) were all about 0.4 eV too shallow (34 to 71% of their depth). HSE06's gaps of GaN and AlN are 8% too narrow, and the other hybrids' 5 to 16% too wide. Oxides' gaps may be further off.", "relaxation_energies": "Missed. 20 were too large by 0.17 eV on average (53% of the measured mean), as an offset and not a factor, and the other hybrids' were larger still. In GaN about 0.07 eV of that comes from how the measured ones are defined. Changes within a host were good to 28%, and those over 0.1 eV had the right sign in 96% of pairs. Ten phonon energies were 37% too low, largely as they leave out the ions beyond the cell.", "light": "Missed. All 16 energies were too low, by 0.45 eV on average (17%; DD-r²SCAN's missed by 12% and HISS's by 11%) and by up to 1.3 in ZnO, though changes over 0.2 eV within a host all had the right sign. Ten widths in GaN were within 11% on average, but their order was unreliable.", "cross_sections": "Missed badly. 30 of 44 got a value. The 16 that release under three times their relaxation energy were off by a median factor of 10, and by up to 10⁵. The other 14 were off by a median factor of about 6,000, and by up to 10¹⁰ or more, nearly all too low, as were all 7 at attractive centres.", "barriers": "Missed. The cross-sections' own had a value for only 11, which missed by 0.02 eV on average, or as much as their size. Of the 16 classical barriers on the curves, 8 were under 0.1 eV, and the rest were 0.12 to 2.3 eV. So a high barrier or a small cross-section here doesn't show that the real capture is slow."}, "known_error": "A random sample, of 69 levels of 25 defects, was repeated in HSE06 in a cell about twice as large, at one k-point. In gaps over 2 eV the levels moved by 0.3% of the gap on average, the relaxation energies by 1.5% of their mean and the barriers by 5% of theirs. In narrower gaps those were 1.3%, 7% and 27%, the last mostly in a few cases. Cross-sections typically moved under twofold, but at worst by over 10⁵ (in Ge). By the later, fuller set of those repeats, about one in nine distances between the minima, and one in seven Huang–Rhys factors, moved by 10% or more. Searching 26 crossings in all coordinates changed their barriers by about 20% of their mean, and lowered 5 by over 0.1 eV. In a small cell, VASP's HSE06 repeated 172 sums of the two relaxation energies to 0.3% of their mean in the wider gaps, and to 0.5% in the narrower. In one more it ended in another electronic state, and was 55% higher. A barrier that rests on an extended curve is rough. Searching 61 defects again, with three times the random moves, found a lower state at 7 of their 183 stable charges (4%).", "definitions": "Q is the mass-weighted distance along the straight line from the higher charge's minimum (x = 0) to the lower's (x = 1). A charge's relaxation energy is its energy at the other's structure above its own minimum. Its phonon energy is from the cell's curvature along Q about that minimum, and its Huang–Rhys factor counts the phonons in its relaxation. A barrier on the curves is the least classical energy at which the two states meet, with the carrier at its band's edge. Tunnelling or a crossing off the line can make a real activation energy far lower, and a repulsive centre's field adds to it. Marcus's is (released − λ)²/4λ, for the mean relaxation energy λ, where the two are within twofold. A capture is inverted if it releases more than the final charge's relaxation energy. Light's energies are vertical ones, between the level and that band's edge. They're given where they lie in the gap and both charges keep the carrier on the defect, and don't show that it glows. A width is at half height, for a Gaussian. It takes one vibration along the line for all those in the cell, and so is narrower than they would give wherever soft and stiff ones both take part. A cross-section is for direct capture by many phonons alone, into one final structure, and is the coefficient over √(3kT/m), with the density-of-states mass. It leaves out capture through excited or hydrogen-like states, other vibrations, Auger capture and light, so a real one can be far larger. The carrier is taken to be in its band, though many oxides trap holes by themselves. A host's atom between the sites, with an empty site beside it, has sometimes just swung aside by about 1 Å, with its bonds whole. A small v is a vacancy.", "notes_with_values_in_HSE06_unless_they_name_another_method": ["Some of these results are doubtful; see the notes after them."], "band_gap_eV": {"HSE06": 5.29, "DD-r²SCAN": 5.59, "HISS": 6.02, "r²SCAN": 4.36}, "level_above_valence_band_eV": {"HSE06": 3.55, "DD-r²SCAN": 3.75, "HISS": 3.93, "r²SCAN": 3.11}, "distance_between_the_minima_u½Å": {"HSE06": 0.99, "DD-r²SCAN": 0.98, "HISS": 1.03, "r²SCAN": 0.93}, "longest_move_of_an_atom_Å": {"HSE06": 0.12, "DD-r²SCAN": 0.12, "HISS": 0.12, "r²SCAN": 0.11}, "states": [{"charge": 0, "net_spin_μB": 1, "structure_in_HSE06": "One Al lies between the sites, with 9 C at 1.76 to 2.25 Å and 1 Sn at 2.32 Å. One Sn lies 0.32 Å from a 4-fold site of C, with 6 C at 1.95 to 2.42 Å and 1 Al at 2.32 Å. A 4-fold site of C is empty, 1.10 Å from the Al and 1.23 Å from the Sn. Those two atoms are 2.32 Å apart. Of the host's other atoms, these have drawn apart: C–C from 1.54 to 2.21 Å.", "relaxation_energy_eV": {"HSE06": 0.43, "DD-r²SCAN": 0.45, "HISS": 0.49, "r²SCAN": 0.39}, "phonon_energy_meV": {"HSE06": 62, "DD-r²SCAN": 63, "HISS": 63, "r²SCAN": 62}, "Huang_Rhys_factor": {"HSE06": 7.0, "DD-r²SCAN": 7.1, "HISS": 7.7, "r²SCAN": 6.3}}, {"charge": -1, "net_spin_μB": 0, "structure_in_HSE06": "One Al lies between the sites, with 9 C at 1.73 to 2.33 Å and 1 Sn at 2.34 Å. One Sn lies 0.30 Å from a 4-fold site of C, with 6 C at 1.95 to 2.44 Å and 1 Al at 2.34 Å. A 4-fold site of C is empty, 1.12 Å from the Al and 1.25 Å from the Sn. Those two atoms are 2.34 Å apart. Of the host's other atoms, these have drawn apart: C–C from 1.54 to 2.42 Å.", "relaxation_energy_eV": {"HSE06": 0.52, "DD-r²SCAN": 0.53, "HISS": 0.59, "r²SCAN": 0.46}, "phonon_energy_meV": {"HSE06": 67, "DD-r²SCAN": 68, "HISS": 68, "r²SCAN": 67}, "Huang_Rhys_factor": {"HSE06": 7.8, "DD-r²SCAN": 7.8, "HISS": 8.6, "r²SCAN": 6.8}}], "electron_capture": {"reaction": "Al_C–Sn_C(0) + e⁻ → Al_C–Sn_C(-1)", "centre": "neutral", "energy_released_eV": {"HSE06": 1.75, "DD-r²SCAN": 1.83, "HISS": 2.09, "r²SCAN": 1.25}, "barrier_rests_on_an_extended_curve_in": "HSE06, DD-r²SCAN, HISS and r²SCAN", "Marcus's_barrier_eV": {"HSE06": 0.85, "DD-r²SCAN": 0.93, "HISS": 1.12, "r²SCAN": 0.4}, "emitted_light_eV": {"HSE06": 1.23, "DD-r²SCAN": 1.31, "HISS": 1.5, "r²SCAN": 0.8}, "its_width_at_0_K_eV": {"HSE06": 0.45, "DD-r²SCAN": 0.46, "HISS": 0.49, "r²SCAN": 0.42}, "absorbed_light_that_frees_the_carrier_eV": {"HSE06": 2.18, "DD-r²SCAN": 2.28, "HISS": 2.58, "r²SCAN": 1.65}, "doubts_on_the_cross_section": "In HSE06 the capture releases over three times its relaxation energy, where one vibration gives far too little, and other routes usually take over.", "direct_multiphonon_cross_section_at_300_K_cm²": {"HSE06": 1.3e-20, "DD-r²SCAN": 3.8e-21, "HISS": 9.4e-22, "r²SCAN": 2.5e-18}, "its_range_among_the_hybrids_in_decades": 1.1, "in_HSE06": {"coupling_eV_per_u½Å": 0.023, "coupling_taken_at": "Al_C–Sn_C(-1)", "Sommerfeld_factor_at_300_K": 1.0, "coefficient_at_300_K_cm³_per_s": 2.1e-13, "cross_section_cm²": {"150 K": 6.1e-21, "450 K": 4.5e-20}, "its_activation_energy_near_300_K_eV": 0.06}}, "hole_capture": {"reaction": "Al_C–Sn_C(-1) + h⁺ → Al_C–Sn_C(0)", "centre": "attractive", "energy_released_eV": {"HSE06": 3.55, "DD-r²SCAN": 3.75, "HISS": 3.93, "r²SCAN": 3.11}, "barrier_on_the_curves_eV": {"HSE06": "over 2.5", "DD-r²SCAN": "over 2.5", "HISS": "over 2.5", "r²SCAN": "over 2.5"}, "Marcus's_barrier_eV": {"HSE06": "over 2.5", "DD-r²SCAN": "over 2.5", "HISS": "over 2.5", "r²SCAN": "over 2.5"}, "emitted_light_eV": {"HSE06": 3.12, "DD-r²SCAN": 3.3, "HISS": 3.44, "r²SCAN": 2.71}, "its_width_at_0_K_eV": {"HSE06": 0.36, "DD-r²SCAN": 0.37, "HISS": 0.39, "r²SCAN": 0.35}, "absorbed_light_that_frees_the_carrier_eV": {"HSE06": 4.06, "DD-r²SCAN": 4.28, "HISS": 4.52, "r²SCAN": 3.56}, "doubts_on_the_cross_section": "In HSE06 the capture releases over three times its relaxation energy, where one vibration gives far too little, and other routes usually take over. An attractive centre often captures much faster through its hydrogen-like states.", "direct_multiphonon_cross_section_at_300_K_cm²": {"HSE06": "under 1e-24", "DD-r²SCAN": "under 1e-24", "HISS": "under 1e-24", "r²SCAN": "under 1e-24"}, "in_HSE06": {"coupling_eV_per_u½Å": 0.015, "coupling_taken_at": "Al_C–Sn_C(0)", "Sommerfeld_factor_at_300_K": 16.0}}, "agreement_between_methods": {"the_level_lies": {"in the gap's upper half": "HSE06, DD-r²SCAN, HISS and r²SCAN"}, "the_lower_barrier_on_the_curves_is": {"the electron's": "HSE06, DD-r²SCAN, HISS and r²SCAN"}, "the_electron's_capture_is": {"inverted": "HSE06, DD-r²SCAN, HISS and r²SCAN"}, "the_hole's_capture_is": {"inverted": "HSE06, DD-r²SCAN, HISS and r²SCAN"}, "range_of_λ_among_the_hybrids_as_percent_of_its_mean": 13}, "atoms_in_HSE06": {"orbital_that_takes_the_carrier": "By Löwdin's projections at x = 0.5 and one k-point, which can make like atoms differ, it has 35% on C1 (mostly p) and 31% on C4 (mostly p), and 3% on the half of the atoms that is furthest from the defect.", "bonds_and_near_distances_that_change_most_Å_from_0_to_-1": ["C1–C4 2.21 → 2.42", "C1–Sn1 2.124 → 2.029", "C10–Al1 2.248 → 2.332", "C5–Al1 1.940 → 1.994", "C6–Al1 1.940 → 1.994", "C1–Al1 1.762 → 1.725", "C2–Al1 1.837 → 1.871"], "columns": "atom | place at x = 0, in Å from the defect's middle | move to x = 1, in Å | moments at x = 0 and 1, in μB", "nearest_atoms": ["Al1 | 0.70 -0.57 0.70 | 0.04 0.09 0.04 | 0.05 0.00", "Sn1 | -0.69 0.65 -0.69 | 0.00 0.03 0.00 | 0.04 0.00", "C1 | 0.76 1.19 0.76 | -0.07 0.05 -0.07 | 0.29 0.00", "C2 | 0.97 -1.06 -1.05 | 0.01 0.00 0.03 | 0.00 0.00", "C3 | -1.05 -1.06 0.97 | 0.03 0.00 0.01 | 0.00 0.00", "C4 | 1.96 -0.23 1.96 | 0.04 -0.08 0.04 | 0.27 0.00", "C5 | -0.06 -1.94 1.84 | 0.01 0.00 0.00 | 0.01 0.00", "C6 | 1.84 -1.94 -0.06 | 0.00 0.00 0.01 | 0.01 0.00", "C7 | -1.95 1.86 0.18 | -0.02 0.02 0.00 | 0.01 0.00", "C8 | 0.18 1.86 -1.95 | 0.00 0.02 -0.02 | 0.01 0.00", "C9 | -1.91 -0.27 -1.91 | 0.01 0.01 0.01 | 0.00 0.00", "C10 | 0.88 -2.80 0.88 | 0.00 0.00 0.00 | 0.00 0.00"]}, "curves_in_HSE06": {"columns": "x | Q in u½Å | the cell's energy in eV above its own minimum, of Al_C–Sn_C(0) | of Al_C–Sn_C(-1). Brackets mark a point that the curve leaves out, as one charge's electrons are changing their state there or before it, and a dash one that wasn't obtained.", "points": ["-2.78 | -2.75 | (1.772) | –", "-1.80 | -1.78 | 1.329 | (3.419)", "-1.16 | -1.15 | 0.593 | 2.273", "-0.56 | -0.56 | 0.142 | 1.243", "0.00 | 0.00 | 0.000 | 0.516", "0.25 | 0.25 | 0.028 | 0.291", "0.50 | 0.49 | 0.110 | 0.129", "0.75 | 0.74 | 0.245 | 0.032", "1.00 | 0.99 | 0.433 | 0.000", "1.52 | 1.50 | 0.985 | 0.139", "2.08 | 2.06 | 1.815 | 0.598", "2.66 | 2.62 | 2.911 | 1.399", "3.26 | 3.22 | 4.329 | 2.602"]}, "host_crystal": {"primitive_cell_Å": ["0.0000 1.7799 -1.7799", "-1.7799 -1.7799 0.0000", "0.0000 1.7799 1.7799"], "supercell_matrix": [[-3, 0, 3], [-3, 0, -3], [-3, -6, -3]], "nearest_image_Å": 10.7, "means_over_directions_in_r²SCAN": {"optical_permittivity": 5.78, "static_permittivity": 5.78}, "masses_of_one_band_and_valley_in_HSE06": {"electron": {"density_of_states": 0.48, "harmonic_mean": 0.37}, "hole": {"density_of_states": 0.61, "harmonic_mean": 0.33}}}, "notes_on_the_results": {"notes_with_values_in_HSE06_unless_they_name_another_method": ["In Al_C–Sn_C(0), Al has left its site.", "In Al_C–Sn_C(-1), Al has left its site.", "In the search for starts this pair at -1 lay above its separated parts at every Fermi level, so there it isn't bound, and would last only while they can't move."]}, "run_times": ["HSE06 relaxation and search for lower electronic states in our DFT code, 3 runs (216 atoms): 23 to 27 s each on one H100.", "HSE06 in our DFT code: both charges' relaxations, the points of both curves, and the searches for lower electronic states (216 atoms): 163 s on one H100.", "HSE06 relaxation of the perfect supercell, and band edges in the primitive cell, in our DFT code (216 atoms): 9 s on one H200.", "HSE06 electron–phonon couplings with the band edges in our DFT code (216 atoms): 113 s on one H100.", "DD-r²SCAN in our DFT code: both charges' relaxations, the points of both curves, and the searches for lower electronic states (216 atoms): 219 s on one H100.", "DD-r²SCAN relaxation of the perfect supercell, and band edges in the primitive cell, in our DFT code (216 atoms): 15 s on one H200.", "HISS in our DFT code: both charges' relaxations, the points of both curves, and the searches for lower electronic states (216 atoms): 203 s on one H100.", "HISS relaxation of the perfect supercell, and band edges in the primitive cell, in our DFT code (216 atoms): 27 s on one H200.", "r²SCAN in our DFT code: both charges' relaxations, the points of both curves, and the searches for lower electronic states (216 atoms): 902 s on 32 vCPUs (AMD EPYC 9755).", "r²SCAN relaxation of the perfect supercell, and band edges in the primitive cell, in our DFT code (216 atoms): 27 s on 32 vCPUs (Intel Xeon)."]}